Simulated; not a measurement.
{"formula": "LaYO3", "space_group": "Pnma", "property": "point defect", "of": {"defect": "Mg on Y's site"}, "method": {"name": "r²SCAN supercell at one k-point, searched from several starting structures in PBEsol, corrected for its size, and set against HSE06's band edges, with the energies of the states that are stable or nearly so from a larger supercell of 200 atoms", "program": "VASP 6.6.1, with our DFT code for the band edges and the permittivity, and pydefect 0.10.1 for the correction", "known_error": "Twenty-four acceptors' levels were 0.26 eV from measured ones on average, and mostly too deep, and localised holes were up to 0.8 eV too deep; formation energies were 0.5 eV off for Schottky and Frenkel pairs, nearly all in halides, and a like calculation of neutral oxygen vacancies was 0.8 eV off; those tests had no larger supercell, with which 21 acceptors' error fell from 0.22 to 0.16 eV."}, "notes": ["Charges from +3 to −1 were calculated, in a supercell of 80 atoms whose images lie 11.8 Å apart. There, at one mean-value k-point, away from Γ, VASP relaxed 35 defect structures with PBEsol, and then, with r²SCAN, the best at each charge that the defect held. A relaxation stops, often at its first step in the second functional, once it is predicted to gain under 4 meV more in the first or 8 meV in the second, and that gain is counted. One that runs out of steps may have up to 50 meV left. The size correction (after Kumagai and Oba) uses a static permittivity of 29 to 58 by axis.", "This Mg has no valence electron left to give once the defect's charge is −1, so at +1 the further holes are on the host's atoms. Only the nearest neighbours are listed, so longer bonds may be left out. HSE06 often makes so wide a gap too narrow, by a few tenths of an eV or, in the widest, by over 2 eV, so levels may lie further from one edge or both than is given, and one just inside the true gap may be missed. The edges' error also passes into the formation energies of charged states, and of those with a shallow or localised carrier.", "The remaining notes are on the crystal's structure and ground state.", "The gap in r²SCAN is typically 20 to 30% too narrow, by our tests."], "caution": "Some of these results are doubtful; see the notes after them.", "values": {"host_band_gap_eV": 6.31, "stable_charges": null, "transition_levels": [{"charges": "+1/0", "above_valence_band_eV": null, "below_conduction_band_eV": null}, {"charges": "0/-1", "above_valence_band_eV": null, "below_conduction_band_eV": null}], "formation_energy_with_fermi_level_at_valence_band_top_eV": {"+1": 1.0, "0": null, "-1": 2.78}, "formation_energy_with_fermi_level_in_mid_gap_eV": -0.38, "growth_for_these_energies": {"favours_the_defect": "most", "chemical_potentials_from_elements_at_0_K_eV": {"Mg": -4.85, "Y": -8.03}, "in_equilibrium_with": ["the phases into which the crystal would decompose, in its place", "O₂ gas at 1000 K and 1 bar", "solid Y₂O₃ from the Materials Project", "solid MgO from the Materials Project"]}, "unpaired_electrons": {"+1": 0, "0": 1, "-1": 0}}, "structure": {"cell": {"a": 6.089, "b": 8.526, "c": 5.884}, "sites": [["La", "4c", 0.049, 0.25, 0.4843], ["Y", "4a", 0, 0, 0], ["O", "4c", 0.4405, 0.25, 0.6296], ["O", "8d", 0.1937, 0.569, 0.692]], "relaxed_in": "r²SCAN", "starting_structure": "a calculated one from the Materials Project"}, "ground_state": {"method": "r²SCAN", "program": "our DFT code", "energy_above_hull_meV_per_atom": 16, "magnetic_order": "none"}, "notes_on_the_results": {"notes": ["Aligned by the mean electrostatic potential, HSE06's valence-band top lies 0.73 eV below r²SCAN's, and its conduction-band bottom 0.56 eV above r²SCAN's, whose gap is 5.02 eV with the supercell's settings. Unless it is said below, a deep level stays put while those edges move, so its depth changes by that edge's shift.", "With r²SCAN, VASP also relaxed the states that are stable or nearly so in a larger supercell, of 200 atoms whose images lie 15.8 Å apart, and corrected them likewise. That changed their energies by +0.06 eV at +1, −0.11 eV at 0 and −0.13 eV at −1. The results include those changes, while the structures, the relaxation that follows a capture and the energy of any state that wasn't run there are the first cell's. Counting from the valence-band top, the first cell alone gave (+1/−1) at 0.98 eV. Not all of that is settled. A still larger cell might move (+1/0) and the formation energy by up to as much again, either way.", "Not every state passed its checks in the larger supercell: at a charge of 0, not every run there finished and came to rest (in the form with the hole trapped). So that cell gives no settled energy at a charge of 0. Any figure for a trapped hole that failed has the first cell's binding, and is only rough. That leaves the list of stable charges and the levels (+1/0) and (0/−1) unsettled.", "The structure changes from the first supercell to the larger, by about 0.5 Å at a charge of 0 and 0.5 Å at a charge of −1. So the energy at such a charge is that of the new form, while any structure that is described for it is the first cell's, which a larger crystal may not have.", "At the level (0/−1) the hole is localised on a single O (one with 3 La, 1 Mg and 1 Y neighbours). Its energy is taken from the orbital that it empties, in the distorted cell with that orbital filled, since r²SCAN would spread it out, and moves with the valence-band top from r²SCAN to HSE06.", "At a charge of −1, it has 6 O at 2.13 to 2.23 Å, where Y had 6 O at 2.24 to 2.29 Å. At a charge of +1, it has 6 O at 2.03 to 2.20 Å, where Y had 6 O at 2.24 to 2.29 Å, and lies 0.3 Å off the site, and one O atom has moved 1.1 Å off its site, and two O have formed a bond of 1.52 Å. At a charge of 0 the defect has the localised hole. 71% of its orbital is on one O, with 6% on another O nearby. The first O's bond to Mg, of 2.20 Å, shortens by 0.03 Å, its bond to Y, of 2.25 Å, lengthens by 0.15 Å, and its 3 bonds to La, of 2.42 to 3.07 Å, change by between −0.06 and +0.33 Å. The O moves 0.21 Å relative to those neighbours.", "These energies put the crystal 16 meV per atom above its competing phases of other formulas, which is within the functional's error, so it is taken as level with them, which narrows the chemical potentials' range or fixes them.", "The following capture's numbers are only for information, and aren't settled, since the energy of one of its two charges isn't. At a charge of 0 the defect can capture an electron from the conduction-band bottom, which frees 5.37 eV. The atoms then move, by 3.4 amu^½ Å in mass-weighted distance, and give 1.11 eV to phonons, so the emission peaks at 4.26 eV. Of that relaxation, 0.37 eV is the correction for the cell's size, mostly for the ions' polarisation beyond it. The motion and its forces are only those within the cell. By the forces that set off that motion, the phonons' mean energy is 46 meV, and so the Huang–Rhys factor is 24. That makes the band 0.53 eV wide at half its height in the cold, and 0.63 eV at 300 K. The two states' parabolas cross 4.1 eV up, which is the classical barrier to capture without light. Any error in HSE06's gap passes into these energies.", "Much of the conduction-band bottom lies on La, whose 4f levels r²SCAN misplaces, so the defect's levels are less sure than usual.", "These further numbers aren't settled. A state at a charge of +2 isn't counted, since this method can't put a further, loosely held hole on the same footing as the trapped first one. If it is counted, then by r²SCAN's own states, at +3, +2, +1, 0 and −1, without the trapped one, (+2/+1) lies 0.02 eV above the valence-band top. A carrier in a wide orbital is counted from its band edge there, and moves with it from r²SCAN to HSE06. The energy of so spread a hole depends on the cell. At its one k-point, the perfect crystal's highest filled level lies 0.04 eV below the valence-band top.", "By this method a hole also traps itself in the perfect crystal, by 0.43 eV, so no more than the rest of its depth binds it to the defect.", "These numbers aren't settled, and are only for information. The charges that came out stable are +1, 0 and −1. With the Fermi level at the valence-band top, the formation energy came out at 1.84 eV at a charge of 0. A localised carrier's energy is from an orbital of the distorted cell without it, and moves with its band edge from r²SCAN to HSE06. Counted from the valence-band top, the runs put the level (+1/0) at 0.84 eV and the level (0/−1) at 0.94 eV.", "O₂ is taken as no richer than at 1000 K and 1 bar, and all else is at 0 K. With the Fermi level less than 3.54 eV below the conduction-band bottom its energy is below zero, so it would form until it had pushed the Fermi level back."]}, "run_times": {"this_property": ["Our DFT code, r²SCAN single point (20 atoms, 36 k-points): 6 s on 4 vCPUs (AMD EPYC 9R45).", "Our DFT code, HSE06 single point with band energies (20 atoms, 24 k-points, bands at 8 k-points): 1.9 min on 16 vCPUs (AMD EPYC).", "Our DFT code, r²SCAN single point with band energies (20 atoms, 64 k-points, bands at 4 k-points): 11 s on 4 vCPUs (AMD EPYC).", "Our DFT code, r²SCAN DFPT Γ-point phonons, permittivity and Born charges with their ground state (20 atoms, 36 k-points, further k-points of its own for the field's response): 5 s on one H100 GPU.", "pydefect, finite-size charge corrections, 46 runs: 2 to 4 s each on 4 vCPUs, summing to 1.8 min.", "Its runs, timed or not, include those on the perfect crystal, and any on an element, but not those behind its hull of competing phases."]}}